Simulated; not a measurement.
{"formula": "Na2CaPbCl6", "space_group": "R3", "property": "Bader charges", "method": {"name": "r²SCAN+rVV10, with Bader's analysis of the density", "program": "our DFT code", "known_error": "In our tests on over 100 crystals, our DFT code's and VASP's mean charges of an element differed by 0.01 e in the median, and by about 0.3 e at most, in perchlorates, where our DFT code's match a calculation with all the electrons."}, "notes": ["A Bader charge is not an oxidation state: in a salt it's usually smaller, and in an alloy it also counts how the atoms share the space.", "Our own script averages the atoms' charges, and gives any maximum of the density on a bond between two like atoms of a non-metal or metalloid to those atoms.", "The values leave out spin–orbit coupling.", "The remaining notes are on the crystal's structure and ground state.", "Without spin–orbit coupling, the gap in r²SCAN+rVV10 of a halide of Tl or Pb is typically about 10% too narrow.", "With spin–orbit coupling a gap in r²SCAN+rVV10 is usually too narrow, so it needn't be nearer the real one than the gap without."], "structure": {"cell": {"a": 7.03, "c": 18.777}, "sites": [["Na", "3a", 0, 0, 0], ["Na", "3a", 0, 0, 0.4954], ["Ca", "3a", 0, 0, 0.6953], ["Pb", "3a", 0, 0, 0.2001], ["Cl", "9b", 0.0195, 0.3053, 0.5986], ["Cl", "9b", 0.0245, 0.6704, 0.7631]], "relaxed_in": "r²SCAN+rVV10", "starting_structure": "a calculated one from the Alexandria database"}, "values": {"mean_charges_e": {"Na": 0.88, "Ca": 1.61, "Pb": 1.35, "Cl": -0.79}, "mean_basin_volumes_Å3": {"Na": 9.1, "Ca": 13.4, "Pb": 24.6, "Cl": 34.7}}, "ground_state": {"method": "r²SCAN+rVV10", "program": "our DFT code", "energy_above_hull_meV_per_atom": 32, "magnetic_order": "none"}, "run_times": {"this_property": ["Our DFT code, r²SCAN+rVV10 single point with Bader charges (10 atoms, 162 k-points): 76 s on 4 vCPUs (Intel Xeon)."]}}